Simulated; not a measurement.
{"formula": "MnP4O12", "space_group": "P2_1", "property": "electric field gradients and quadrupole couplings", "method": {"name": "r²SCAN+U (U = 1.7 eV on Mn)", "program": "dft", "known_error": "In our tests on 74 crystals, none a known magnet or with a U, 83 quadrupole couplings lay typically 10% from the measured ones, but small ones can be far off, and in four salts with nearly degenerate d orbitals Fe's Mössbauer splittings were mostly 1.6 to 3 times too large."}, "notes": ["The gradients are for atoms at rest. Vzz is the tensor's principal value of largest size. A coupling is the size of eQVzz/h, for the isotope's tabulated quadrupole moment Q (Stone, IAEA, INDC(NDS)-0833, 2021). A site's number counts its element's sites in the structure's order.", "The gradients are those of the magnetic state, whose order, uneven filling of the orbitals or slight distortion can give a site a gradient or an asymmetry that the structure's symmetry forbids. Where it makes a site's atoms differ, the largest is given. An NQR line leaves out the hyperfine field of that order, which would split it.", "The remaining notes are on the crystal's structure and ground state.", "In our tests on oxides, the gap in r²SCAN with a U missed measured ones by 0.5 eV on average, and was about as often too wide as too narrow.", "r²SCAN+U can choose the wrong magnetic order, or give one to a crystal that really has none."], "caution": "Some of these results are doubtful; see the notes after them.", "values": {"sites": {"Mn": {"Vzz_1e21_V_per_m2": -4.53, "asymmetry": 0.3, "Vzz_axis": "towards a neighbouring O", "isotope": "55Mn", "quadrupole_coupling_size_MHz": 36.1, "highest_NQR_line_MHz": 10.7}, "P1": {"Vzz_1e21_V_per_m2": -8.36, "asymmetry": 0.59}, "P2": {"Vzz_1e21_V_per_m2": -8.89, "asymmetry": 0.35}, "P3": {"Vzz_1e21_V_per_m2": -4.9, "asymmetry": 0.63}, "P4": {"Vzz_1e21_V_per_m2": 4.52, "asymmetry": 0.95}, "O1": {"Vzz_1e21_V_per_m2": 10.9, "asymmetry": 0.65, "isotope": "17O", "quadrupole_coupling_size_MHz": 6.73, "highest_NQR_line_MHz": 1.89}, "O2": {"Vzz_1e21_V_per_m2": 11.5, "asymmetry": 0.45, "isotope": "17O", "quadrupole_coupling_size_MHz": 7.14, "highest_NQR_line_MHz": 2.07}, "O3": {"Vzz_1e21_V_per_m2": 6.85, "asymmetry": 0.24, "isotope": "17O", "quadrupole_coupling_size_MHz": 4.24, "highest_NQR_line_MHz": 1.26}, "O4": {"Vzz_1e21_V_per_m2": 10.6, "asymmetry": 0.61, "isotope": "17O", "quadrupole_coupling_size_MHz": 6.54, "highest_NQR_line_MHz": 1.85}, "O5": {"Vzz_1e21_V_per_m2": 10.6, "asymmetry": 0.51, "isotope": "17O", "quadrupole_coupling_size_MHz": 6.57, "highest_NQR_line_MHz": 1.88}, "O6": {"Vzz_1e21_V_per_m2": 11.0, "asymmetry": 0.36, "isotope": "17O", "quadrupole_coupling_size_MHz": 6.84, "highest_NQR_line_MHz": 2.0}, "O7": {"Vzz_1e21_V_per_m2": 6.93, "asymmetry": 0.27, "isotope": "17O", "quadrupole_coupling_size_MHz": 4.29, "highest_NQR_line_MHz": 1.27}, "O8": {"Vzz_1e21_V_per_m2": 11.3, "asymmetry": 0.3, "isotope": "17O", "quadrupole_coupling_size_MHz": 7.01, "highest_NQR_line_MHz": 2.07}, "O9": {"Vzz_1e21_V_per_m2": 14.9, "asymmetry": 0.22, "isotope": "17O", "quadrupole_coupling_size_MHz": 9.22, "highest_NQR_line_MHz": 2.74}, "O10": {"Vzz_1e21_V_per_m2": 13.6, "asymmetry": 0.34, "isotope": "17O", "quadrupole_coupling_size_MHz": 8.42, "highest_NQR_line_MHz": 2.47}, "O11": {"Vzz_1e21_V_per_m2": 13.7, "asymmetry": 0.33, "isotope": "17O", "quadrupole_coupling_size_MHz": 8.48, "highest_NQR_line_MHz": 2.49}, "O12": {"Vzz_1e21_V_per_m2": 12.7, "asymmetry": 0.57, "isotope": "17O", "quadrupole_coupling_size_MHz": 7.88, "highest_NQR_line_MHz": 2.24}}}, "structure": {"cell": {"a": 5.017, "b": 13.244, "c": 7.259, "beta": 101.6}, "sites": [["Mn", "2a", 0.0088, -0.0019, 0.0135], ["P", "2a", 0.2759, 0.5925, 0.3628], ["P", "2a", 0.3849, 0.9432, 0.4099], ["P", "2a", 0.4688, 0.3616, 0.9305], ["P", "2a", 0.4814, 0.1342, 0.9486], ["O", "2a", 0.1231, 0.5067, 0.2435], ["O", "2a", 0.1332, 0.9813, 0.2726], ["O", "2a", 0.1363, 0.6861, 0.3867], ["O", "2a", 0.1969, 0.3763, 0.9837], ["O", "2a", 0.2136, 0.1194, 0.0086], ["O", "2a", 0.2831, 0.5767, 0.9349], ["O", "2a", 0.3523, 0.8929, 0.5809], ["O", "2a", 0.3036, 0.9254, 0.9621], ["O", "2a", 0.4423, 0.7493, 0.0212], ["O", "2a", 0.4194, 0.5412, 0.5539], ["O", "2a", 0.4468, 0.3739, 0.7138], ["O", "2a", 0.4585, 0.1132, 0.7351]], "relaxed_in": "r²SCAN+U (U = 1.7 eV on Mn)", "starting_structure": "a calculated one from the Materials Project"}, "ground_state": {"method": "r²SCAN+U", "program": "dft", "energy_above_hull_meV_per_atom": 41, "magnetic_order": "ferromagnetic", "kind_of_order_is_decided_in_this_method": false}, "notes_on_the_results": {"notes": ["By Löwdin's projections, Mn's d orbitals hold 4.87 electrons, and dxy + dx²−y² − (dxz + dyz)/2 − dz² is −0.09, with z along the axis of Vzz. These counts move charge from anions to cations, so they compare only between sites with like neighbours, and to about 0.03 electron. A positive imbalance makes Vzz more positive, but uneven p orbitals, which aren't counted, often outweigh it.", "Where the asymmetry is near 1, Vzz's sign and axis say little.", "The remaining notes are on the crystal's structure and ground state.", "The crystal's relaxation moved far from the starting structure.", "Another structure of this formula, one from the Materials Project in space group Pbcn, lies 9 meV per atom below the crystal.", "The magnetic order is undecided, since the lowest states are too close to rank with confidence."]}, "run_times": {"this_property": ["r²SCAN+U single point with electric field gradients (34 atoms, 80 k-points, spin-polarised): 83 s on 16 vCPUs (Intel Xeon).", "r²SCAN+U single point (34 atoms, 80 k-points, spin-polarised): 95 s on 16 vCPUs (Intel Xeon).", "Together these used 47 vCPU-minutes."]}}